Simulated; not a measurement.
{"series": "dissociative adsorption, as the face changes (reaction: SiH₂Cl₂(g) → SiH₂Cl* + Cl*; crystal: 4H-SiC; cover of the other sites: H)", "what_changes": "the face", "about": "These values are gathered from the members' own records, and the series may have further members that aren't given here. A pair of members is compared in the methods that have both. The methods disagree on it if two put it in opposite orders, each by more than any stated margin, and it's otherwise too close to tell if one is within that margin. Signs are counted likewise. A percentage is null where the mean size is within the margin. Agreement between methods doesn't show that they're right.", "quantities": [{"quantity": "the barrier from the lowest earlier minimum on the surface to the saddle, in eV", "methods_and_checks": ["Plane-wave PAW DFT on slabs in the DFT code, with no zero-point terms. A learned potential proposed the structures, r²SCAN+rVV10 converged them, and any other method is a single point on those. This sort of step missed our check against measurements. Against 3 measured activation energies of hydrides' and HCl's sticking on Si(001) and Ge(001), with zero-point terms added and the lowest of our mechanisms for each, r²SCAN+rVV10 was off by 0.33 eV on average (98% of their mean size), and too low in each. On the same structures the error was 0.26 eV (77%) in HSE06-D3(BJ), 0.21 eV (62%) in rev-vdW-DF2, 0.19 eV (57%) in RPBE. An apparent activation energy of sticking is only a rough measure of the saddle's energy from the gas. RPBE has no dispersion term, so can put a state that dispersion binds, as it does a large adsorbed molecule, far too high. The methods' agreement is therefore also counted without it."], "members": [{"member": "(000-1) with bilayer steps, at two neighbouring atoms of a step's edge (bare Si and bare Si)", "note": "No path was found."}, {"member": "(000-1), at two neighbouring top atoms (bare C and bare C)", "note": "Its own record lists a doubt. The program warned of one of its states in rev-vdW-DF2 and RPBE.", "r²SCAN+rVV10": 0.42, "HSE06-D3(BJ)": 0.48, "rev-vdW-DF2": 0.11, "RPBE": 0.49}, {"member": "(0001) with bilayer steps, at two neighbouring atoms of a step's edge (bare C and bare C)", "note": "No path was found."}, {"member": "(0001), at two neighbouring top atoms (bare Si and bare Si)", "note": "Its own record lists a doubt.", "r²SCAN+rVV10": 0.14, "HSE06-D3(BJ)": 0.09, "rev-vdW-DF2": -0.09, "RPBE": 0.18}, {"member": "(11-20), at two bonded surface atoms (bare Si and bare C)", "note": "A path with no barrier was found."}], "agreement": {"margin": 0.03, "all methods but RPBE": {"on_each_member's_sign": {"agree": 1, "disagree": 1}, "on_each_pair's_order": {"agree": 1, "disagree": 0}}, "all methods": {"on_each_member's_sign": {"agree": 1, "disagree": 1}, "on_each_pair's_order": {"agree": 1, "disagree": 0}}, "HSE06-D3(BJ) against r²SCAN+rVV10": {"on_each_member's_sign": {"agree": 2, "disagree": 0}, "on_each_pair's_order": {"agree": 1, "disagree": 0}, "mean_difference": 0.005, "mean_absolute_difference_as_percent_of_the_mean_size": 19.6, "mean_absolute_difference_in_changes_between_members_as_percent_of_their_mean_size": 39.3}, "rev-vdW-DF2 against r²SCAN+rVV10": {"on_each_member's_sign": {"agree": 1, "disagree": 1}, "on_each_pair's_order": {"agree": 1, "disagree": 0}, "mean_difference": -0.27, "mean_absolute_difference_as_percent_of_the_mean_size": 96.4, "mean_absolute_difference_in_changes_between_members_as_percent_of_their_mean_size": 28.6}, "RPBE against r²SCAN+rVV10": {"on_each_member's_sign": {"agree": 2, "disagree": 0}, "on_each_pair's_order": {"agree": 1, "disagree": 0}, "mean_difference": 0.055, "mean_absolute_difference_as_percent_of_the_mean_size": 19.6, "mean_absolute_difference_in_changes_between_members_as_percent_of_their_mean_size": 10.7}}}, {"quantity": "the largest rise on the whole way from the reactants to the products, any desorption included, in eV", "methods_and_checks": ["Plane-wave PAW DFT on slabs in the DFT code, with no zero-point terms. A learned potential proposed the structures, r²SCAN+rVV10 converged them, and any other method is a single point on those. This sort of step missed our check against measurements. Against 3 measured activation energies of hydrides' and HCl's sticking on Si(001) and Ge(001), with zero-point terms added and the lowest of our mechanisms for each, r²SCAN+rVV10 was off by 0.33 eV on average (98% of their mean size), and too low in each. On the same structures the error was 0.26 eV (77%) in HSE06-D3(BJ), 0.21 eV (62%) in rev-vdW-DF2, 0.19 eV (57%) in RPBE. An apparent activation energy of sticking is only a rough measure of the saddle's energy from the gas. RPBE has no dispersion term, so can put a state that dispersion binds, as it does a large adsorbed molecule, far too high. The methods' agreement is therefore also counted without it."], "members": [{"member": "(000-1) with bilayer steps, at two neighbouring atoms of a step's edge (bare Si and bare Si)", "note": "No path was found."}, {"member": "(000-1), at two neighbouring top atoms (bare C and bare C)", "note": "Its own record lists a doubt. The program warned of one of its states in rev-vdW-DF2 and RPBE.", "r²SCAN+rVV10": 0.42, "HSE06-D3(BJ)": 0.48, "rev-vdW-DF2": 0.11, "RPBE": 0.68}, {"member": "(0001) with bilayer steps, at two neighbouring atoms of a step's edge (bare C and bare C)", "note": "No path was found."}, {"member": "(0001), at two neighbouring top atoms (bare Si and bare Si)", "note": "Its own record lists a doubt.", "r²SCAN+rVV10": 0.14, "HSE06-D3(BJ)": 0.09, "rev-vdW-DF2": 0.0, "RPBE": 0.36}, {"member": "(11-20), at two bonded surface atoms (bare Si and bare C)", "note": "A path with no barrier was found. The rise from the adsorbed complex is unknown."}], "agreement": {"margin": 0.03, "all methods but RPBE": {"on_each_member's_sign": {"agree": 1, "disagree": 0, "too_close_to_tell": 1}, "on_each_pair's_order": {"agree": 1, "disagree": 0}}, "all methods": {"on_each_member's_sign": {"agree": 1, "disagree": 0, "too_close_to_tell": 1}, "on_each_pair's_order": {"agree": 1, "disagree": 0}}, "HSE06-D3(BJ) against r²SCAN+rVV10": {"on_each_member's_sign": {"agree": 2, "disagree": 0}, "on_each_pair's_order": {"agree": 1, "disagree": 0}, "mean_difference": 0.005, "mean_absolute_difference_as_percent_of_the_mean_size": 19.6, "mean_absolute_difference_in_changes_between_members_as_percent_of_their_mean_size": 39.3}, "rev-vdW-DF2 against r²SCAN+rVV10": {"on_each_member's_sign": {"agree": 1, "disagree": 0, "too_close_to_tell": 1}, "on_each_pair's_order": {"agree": 1, "disagree": 0}, "mean_difference": -0.225, "mean_absolute_difference_as_percent_of_the_mean_size": 80.4, "mean_absolute_difference_in_changes_between_members_as_percent_of_their_mean_size": 60.7}, "RPBE against r²SCAN+rVV10": {"on_each_member's_sign": {"agree": 2, "disagree": 0}, "on_each_pair's_order": {"agree": 1, "disagree": 0}, "mean_difference": 0.24, "mean_absolute_difference_as_percent_of_the_mean_size": 85.7, "mean_absolute_difference_in_changes_between_members_as_percent_of_their_mean_size": 14.3}}}, {"quantity": "the saddle's energy from the gas, in eV", "methods_and_checks": ["Plane-wave PAW DFT on slabs in the DFT code, with no zero-point terms. A learned potential proposed the structures, r²SCAN+rVV10 converged them, and any other method is a single point on those. This sort of step missed our check against measurements. Against 3 measured activation energies of hydrides' and HCl's sticking on Si(001) and Ge(001), with zero-point terms added and the lowest of our mechanisms for each, r²SCAN+rVV10 was off by 0.33 eV on average (98% of their mean size), and too low in each. On the same structures the error was 0.26 eV (77%) in HSE06-D3(BJ), 0.21 eV (62%) in rev-vdW-DF2, 0.19 eV (57%) in RPBE. An apparent activation energy of sticking is only a rough measure of the saddle's energy from the gas. RPBE has no dispersion term, so can put a state that dispersion binds, as it does a large adsorbed molecule, far too high. The methods' agreement is therefore also counted without it."], "members": [{"member": "(000-1) with bilayer steps, at two neighbouring atoms of a step's edge (bare Si and bare Si)", "note": "No path was found."}, {"member": "(000-1), at two neighbouring top atoms (bare C and bare C)", "note": "Its own record lists a doubt.", "r²SCAN+rVV10": 0.05, "HSE06-D3(BJ)": -0.05, "rev-vdW-DF2": -0.25, "RPBE": 0.68}, {"member": "(0001) with bilayer steps, at two neighbouring atoms of a step's edge (bare C and bare C)", "note": "No path was found."}, {"member": "(0001), at two neighbouring top atoms (bare Si and bare Si)", "note": "Its own record lists a doubt.", "r²SCAN+rVV10": -0.15, "HSE06-D3(BJ)": -0.36, "rev-vdW-DF2": -0.4, "RPBE": 0.36}, {"member": "(11-20), at two bonded surface atoms (bare Si and bare C)", "note": "A path with no barrier was found."}], "agreement": {"margin": 0.03, "all methods but RPBE": {"on_each_member's_sign": {"agree": 1, "disagree": 1}, "on_each_pair's_order": {"agree": 1, "disagree": 0}}, "all methods": {"on_each_member's_sign": {"agree": 0, "disagree": 2}, "on_each_pair's_order": {"agree": 1, "disagree": 0}}, "HSE06-D3(BJ) against r²SCAN+rVV10": {"on_each_member's_sign": {"agree": 1, "disagree": 1}, "on_each_pair's_order": {"agree": 1, "disagree": 0}, "mean_difference": -0.155, "mean_absolute_difference_as_percent_of_the_mean_size": 155.0, "mean_absolute_difference_in_changes_between_members_as_percent_of_their_mean_size": 55.0}, "rev-vdW-DF2 against r²SCAN+rVV10": {"on_each_member's_sign": {"agree": 1, "disagree": 1}, "on_each_pair's_order": {"agree": 1, "disagree": 0}, "mean_difference": -0.275, "mean_absolute_difference_as_percent_of_the_mean_size": 275.0, "mean_absolute_difference_in_changes_between_members_as_percent_of_their_mean_size": 25.0}, "RPBE against r²SCAN+rVV10": {"on_each_member's_sign": {"agree": 1, "disagree": 1}, "on_each_pair's_order": {"agree": 1, "disagree": 0}, "mean_difference": 0.57, "mean_absolute_difference_as_percent_of_the_mean_size": 570.0, "mean_absolute_difference_in_changes_between_members_as_percent_of_their_mean_size": 60.0}}}, {"quantity": "the reaction energy, in eV", "methods_and_checks": ["Plane-wave PAW DFT on slabs in the DFT code, with no zero-point terms. A learned potential proposed the structures, r²SCAN+rVV10 converged them, and any other method is a single point on those. This sort of step missed our check against measurements. Against 3 measured activation energies of hydrides' and HCl's sticking on Si(001) and Ge(001), with zero-point terms added and the lowest of our mechanisms for each, r²SCAN+rVV10 was off by 0.33 eV on average (98% of their mean size), and too low in each. On the same structures the error was 0.26 eV (77%) in HSE06-D3(BJ), 0.21 eV (62%) in rev-vdW-DF2, 0.19 eV (57%) in RPBE. An apparent activation energy of sticking is only a rough measure of the saddle's energy from the gas. RPBE has no dispersion term, so can put a state that dispersion binds, as it does a large adsorbed molecule, far too high. The methods' agreement is therefore also counted without it."], "members": [{"member": "(000-1) with bilayer steps, at two neighbouring atoms of a step's edge (bare Si and bare Si)", "note": "Its own record lists a doubt. The program warned of one of its states in RPBE.", "r²SCAN+rVV10": -3.14, "HSE06-D3(BJ)": -3.59, "rev-vdW-DF2": -3.15, "RPBE": -2.11, "ωB97M-V": -3.67}, {"member": "(000-1), at two neighbouring top atoms (bare C and bare C)", "note": "Its own record lists a doubt.", "r²SCAN+rVV10": -2.78, "HSE06-D3(BJ)": -3.26, "rev-vdW-DF2": -2.97, "RPBE": -1.76}, {"member": "(0001) with bilayer steps, at two neighbouring atoms of a step's edge (bare C and bare C)", "r²SCAN+rVV10": -1.55, "HSE06-D3(BJ)": -2.09, "rev-vdW-DF2": -1.8, "RPBE": -0.49, "ωB97M-V": -2.15}, {"member": "(0001), at two neighbouring top atoms (bare Si and bare Si)", "note": "Its own record lists a doubt.", "r²SCAN+rVV10": -3.02, "HSE06-D3(BJ)": -3.48, "rev-vdW-DF2": -3.04, "RPBE": -1.99}, {"member": "(11-20), at two bonded surface atoms (bare Si and bare C)", "r²SCAN+rVV10": -2.71, "HSE06-D3(BJ)": -3.08, "rev-vdW-DF2": -2.53, "RPBE": -1.34, "ωB97M-V": -2.93}], "agreement": {"margin": 0.03, "all methods but RPBE": {"on_each_member's_sign": {"agree": 5, "disagree": 0}, "on_each_pair's_order": {"agree": 10, "disagree": 0}}, "all methods": {"on_each_member's_sign": {"agree": 5, "disagree": 0}, "on_each_pair's_order": {"agree": 10, "disagree": 0}}, "HSE06-D3(BJ) against r²SCAN+rVV10": {"on_each_member's_sign": {"agree": 5, "disagree": 0}, "on_each_pair's_order": {"agree": 10, "disagree": 0}, "mean_difference": -0.46, "mean_absolute_difference_as_percent_of_the_mean_size": 17.4, "mean_absolute_difference_in_changes_between_members_as_percent_of_their_mean_size": 10.6}, "rev-vdW-DF2 against r²SCAN+rVV10": {"on_each_member's_sign": {"agree": 5, "disagree": 0}, "on_each_pair's_order": {"agree": 10, "disagree": 0}, "mean_difference": -0.058, "mean_absolute_difference_as_percent_of_the_mean_size": 4.9, "mean_absolute_difference_in_changes_between_members_as_percent_of_their_mean_size": 29.8}, "ωB97M-V against r²SCAN+rVV10": {"on_each_member's_sign": {"agree": 3, "disagree": 0}, "on_each_pair's_order": {"agree": 3, "disagree": 0}, "mean_difference": -0.45, "mean_absolute_difference_as_percent_of_the_mean_size": 18.2, "mean_absolute_difference_in_changes_between_members_as_percent_of_their_mean_size": 23.9}, "RPBE against r²SCAN+rVV10": {"on_each_member's_sign": {"agree": 5, "disagree": 0}, "on_each_pair's_order": {"agree": 10, "disagree": 0}, "mean_difference": 1.1, "mean_absolute_difference_as_percent_of_the_mean_size": 41.7, "mean_absolute_difference_in_changes_between_members_as_percent_of_their_mean_size": 20.9}}}, {"quantity": "the adsorption energy, in eV", "methods_and_checks": ["Plane-wave PAW DFT on slabs in the DFT code, with no zero-point terms. A learned potential proposed the structures, r²SCAN+rVV10 converged them, and any other method is a single point on those. This sort of step missed our check against measurements. Against 3 measured activation energies of hydrides' and HCl's sticking on Si(001) and Ge(001), with zero-point terms added and the lowest of our mechanisms for each, r²SCAN+rVV10 was off by 0.33 eV on average (98% of their mean size), and too low in each. On the same structures the error was 0.26 eV (77%) in HSE06-D3(BJ), 0.21 eV (62%) in rev-vdW-DF2, 0.19 eV (57%) in RPBE. An apparent activation energy of sticking is only a rough measure of the saddle's energy from the gas. RPBE has no dispersion term, so can put a state that dispersion binds, as it does a large adsorbed molecule, far too high. The methods' agreement is therefore also counted without it."], "members": [{"member": "(000-1), at two neighbouring top atoms (bare C and bare C)", "note": "Its own record lists a doubt. The program warned of one of its states in rev-vdW-DF2 and RPBE.", "r²SCAN+rVV10": -0.37, "HSE06-D3(BJ)": -0.53, "rev-vdW-DF2": -0.36, "RPBE": 0.2}, {"member": "(0001) with bilayer steps, at two neighbouring atoms of a step's edge (bare C and bare C)", "r²SCAN+rVV10": -0.33, "HSE06-D3(BJ)": -0.49, "rev-vdW-DF2": -0.34, "RPBE": 0.2, "ωB97M-V": -0.42}, {"member": "(0001), at two neighbouring top atoms (bare Si and bare Si)", "note": "Its own record lists a doubt.", "r²SCAN+rVV10": -0.28, "HSE06-D3(BJ)": -0.45, "rev-vdW-DF2": -0.31, "RPBE": 0.17}, {"member": "(11-20), at two bonded surface atoms (bare Si and bare C)", "r²SCAN+rVV10": -0.5, "HSE06-D3(BJ)": -0.68, "rev-vdW-DF2": -0.46, "RPBE": 0.23, "ωB97M-V": -0.54}], "agreement": {"margin": 0.03, "all methods but RPBE": {"on_each_member's_sign": {"agree": 4, "disagree": 0}, "on_each_pair's_order": {"agree": 4, "disagree": 0, "too_close_to_tell": 2}}, "all methods": {"on_each_member's_sign": {"agree": 0, "disagree": 4}, "on_each_pair's_order": {"agree": 0, "disagree": 1, "too_close_to_tell": 5}}, "HSE06-D3(BJ) against r²SCAN+rVV10": {"on_each_member's_sign": {"agree": 4, "disagree": 0}, "on_each_pair's_order": {"agree": 6, "disagree": 0}, "mean_difference": -0.168, "mean_absolute_difference_as_percent_of_the_mean_size": 45.3, "mean_absolute_difference_in_changes_between_members_as_percent_of_their_mean_size": 10.0}, "rev-vdW-DF2 against r²SCAN+rVV10": {"on_each_member's_sign": {"agree": 4, "disagree": 0}, "on_each_pair's_order": {"agree": 4, "disagree": 0, "too_close_to_tell": 2}, "mean_difference": 0.0025, "mean_absolute_difference_as_percent_of_the_mean_size": 6.1, "mean_absolute_difference_in_changes_between_members_as_percent_of_their_mean_size": 32.9}, "ωB97M-V against r²SCAN+rVV10": {"on_each_member's_sign": {"agree": 2, "disagree": 0}, "on_each_pair's_order": {"agree": 1, "disagree": 0}, "mean_difference": -0.065, "mean_absolute_difference_as_percent_of_the_mean_size": 15.7, "mean_absolute_difference_in_changes_between_members_as_percent_of_their_mean_size": 29.4}, "RPBE against r²SCAN+rVV10": {"on_each_member's_sign": {"agree": 0, "disagree": 4}, "on_each_pair's_order": {"agree": 0, "disagree": 1, "too_close_to_tell": 5}, "mean_difference": 0.57, "mean_absolute_difference_as_percent_of_the_mean_size": 154.1, "mean_absolute_difference_in_changes_between_members_as_percent_of_their_mean_size": 125.7}}}]}